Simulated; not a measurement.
{"formula": "LaCu2O4", "space_group": "C2/c", "property": "band gap and magnetic moments under pressure", "method": {"name": "r²SCAN, from cells of slightly less and more volume with the shape and atoms relaxed, at 0 K", "program": "dft", "known_error": "In our tests of r²SCAN on nine mostly stiff crystals without moments, the gap's dE/d ln V was on average 1.0 eV from the measured one and its dE/dP 7 meV per GPa, though a soft crystal's error per GPa can be many times that, and those tests say nothing of a magnet's slopes."}, "notes": ["The remaining notes are on the crystal's structure and ground state.", "r²SCAN can choose the wrong magnetic order, or give one to a crystal that really has none."], "caution": "Some of these results are doubtful; see the notes after them.", "structure": {"cell": {"a": 8.201, "b": 9.746, "c": 5.843, "beta": 133.87}, "sites": [["La", "4e", 0, 0.3754, 0.25], ["Cu", "4a", 0, 0, 0], ["Cu", "4c", 0.25, 0.25, 0], ["O", "8f", 0.1504, 0.1757, 0.1761], ["O", "8f", 0.2261, 0.4221, 0.1117]], "relaxed_in": "r²SCAN", "starting_structure": "a calculated one from the Materials Project"}, "values": {"gap_slope_with_pressure_meV_per_GPa": -6.0, "gap_slope_with_log_volume_eV": 0.91, "least_direct_gap_slope_with_log_volume_eV": 0.51, "log_moment_slope_with_log_volume": 0.17, "hydrostatic_bulk_modulus_GPa": 152}, "ground_state": {"method": "r²SCAN", "program": "dft", "energy_above_hull_meV_per_atom": 0, "band_gap_eV": 0.4, "magnetic_order": "antiferromagnetic", "kind_of_order_is_decided_in_this_method": false}, "notes_on_the_results": {"notes": ["With 2% less and more volume (steps of 0.02 in ln V), and the shape and atoms relaxed, in the same magnetic order, the pressure changes by +3.17 and −2.93 GPa, which is a bulk modulus of 152 GPa. Each 1% of volume changes a by 0.43%, b by 0.14% and c by 0.40%, and the angles too.", "The r²SCAN gap changes by −19 meV when squeezed and by +18 meV when stretched, so dE/d ln V is 0.91 eV and dE/dP is −6.0 meV per GPa.", "The least direct gap changes by −11 meV when squeezed and by +10 meV when stretched, so its dE/d ln V is 0.51 eV and its dE/dP is −3.4 meV per GPa.", "The integral of the spin density's size, which is 0.15 μB per atom, changes by −0.34% when squeezed and by +0.34% when stretched, so d ln m/d ln V is 0.17.", "A slope of under 1 eV in the volume is within the method's error, so even its sign is unsure.", "The remaining notes are on the crystal's structure and ground state.", "The magnetic order is undecided, since the lowest states are too close to rank with confidence.", "Without a U, the gap in r²SCAN of a compound with moments on an open d shell can be several times too narrow."]}, "run_times": {"this_property": ["r²SCAN relaxation in a fixed cell, 7 runs (14 atoms, 252 k-points, spin-polarised): from 21 s (2 steps) to 53 s (5 steps) on 16 vCPUs (AMD EPYC), summing to 4.0 min.", "r²SCAN single point with band energies, 3 runs (14 atoms, 252 k-points, bands at 121 k-points, spin-polarised): 22 to 39 s each on 16 vCPUs, summing to 87 s.", "Together these used 87 vCPU-minutes."]}}